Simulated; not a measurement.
{"formula": "SrPd3Cu2", "space_group": "P6/mmm", "property": "optical response and colour of a metal", "method": {"name": "r²SCAN", "program": "dft", "known_error": "In our tests on 21 metals, its reflectance near 633 nm missed the measured one by 4 percentage points in the median, but by 19 to 28 in copper, TiN and AuAl₂, and in an earlier test by 38 in VN."}, "notes": ["The spectrum is that of independent particles, without local fields or spin–orbit coupling. The free electrons' damping isn't calculated, but taken as 0.1 eV. The transitions between bands are smeared by 0.1 eV, and their lifetimes, which would smooth peaks and dips, are left out.", "A reflectance is a flat surface's at normal incidence, and the colour is that of its mirror reflection in daylight. They and ε are means over polarisations. The film is free-standing and has that mean ε, and the sunlight is AM1.5G. The sphere is far smaller than the wavelength, and a value for a range is a mean over photon energy.", "r²SCAN puts the filled d bands of Cu too high, so any transitions from them begin too low, in a true metal by some tenths of an eV.", "The lowest plasmon is taken as the first energy at which ε₁ rises through zero with an ε₂ under 2, or under 5 if that zero is sharp. The strongest peak of energy loss can lie far higher."], "values": {"unscreened_plasma_energy_of_free_electrons_eV": 4.05, "least_unscreened_plasma_energy_over_polarisations_eV": 3.75, "polarisation_of_plasmon_and_onset": "along c", "lowest_plasmon_eV": 7.16, "interband_onset_eV": null, "reflectance_percent": {"450 nm": 58, "550 nm": 58, "633 nm": 60, "650 nm": 60}, "permittivity_at_633_nm": {"ε1": -5.0, "ε2": 22}, "interband_ε2": {"0.5 eV": 15, "0.75 eV": 9.7, "1 eV": 25, "1.25 eV": 36, "1.5 eV": 27, "2 eV": 21, "3 eV": 10, "5 eV": 4.7}, "plasmonic_quality_−ε1/ε2_at_633_nm": 0.23, "colour_CIELAB": {"L*": 81, "a*": 1, "b*": 1, "C*": 2}, "sunlight_absorbed_by_an_opaque_piece_percent": 42, "daylight_through_a_10_nm_film_percent": 24, "width_of_hyperbolic_range_eV": 0.0, "absorption_of_a_small_sphere_in_water_um2_per_um3": {"400 to 700 nm": 17, "700 to 1350 nm": 4.1}, "mean_interband_ε2_from_800_to_2500_nm": 23}, "structure": {"cell": {"a": 5.452, "c": 4.063}, "sites": [["Sr", "1a", 0, 0, 0], ["Pd", "3g", 0.5, 0, 0.5], ["Cu", "2c", "1/3", "2/3", 0]], "relaxed_in": "r²SCAN", "starting_structure": "a calculated one from the Open Quantum Materials Database"}, "ground_state": {"method": "r²SCAN", "program": "dft", "energy_above_hull_meV_per_atom": 2, "magnetic_order": "none"}, "notes_on_the_results": {"notes": ["The free electrons' plasma energy is 4.05 eV (3.7 across c and 4.6 along c). The plasmon is given for light polarised along c, where the crystal conducts best. That polarisation's ε₁ first rises through zero at 0.72 eV, but with an ε₂ of 15 that is too damped to count as a plasmon. The lowest zero that is sharp, or has little loss, is the plasmon at 7.16 eV. By axis, the lowest plasmons are: none under 8 eV (a zero at 0.75 eV is too damped) across c and 7.16 eV (a zero at 0.72 eV is too damped) along c.", "Up to 8 eV, the mean ε₂ of the transitions between bands has a local peak of 36 at 1.2 eV. For light polarised along c, the ε₂ of the transitions between bands is already over 1 at 0.3 eV, the lowest energy that is looked at, so no onset is given. A clear window, in which it stays under 1 just above the plasmon, is looked for only where the plasmon lies under 5 eV.", "At 633 nm, depending on the polarisation, it reflects 59% across c and 62% along c, a contrast of 3 points.", "The absorption of a small sphere of it in water has no strong, clear peak between 0.5 and 5 eV, but rises to 89 μm² per μm³ by 5 eV. The sphere's plasmon needs ε₁ near −3.5 and a small ε₂.", "From 1.22 eV to 1.78 eV, ε₁ is negative for one polarisation and positive for another, and that is the widest of several such stretches. But to count as hyperbolic it has to be larger in size than ε₂ in both, and no such range is 0.05 eV wide. Within that stretch it comes nearest at 1.56 eV, where ε is 7.2 + 26i across c and −12 + 29i along c."]}, "run_times": {"this_property": ["r²SCAN single point with independent-particle optics (6 atoms, 704 k-points, 52 empty bands, k·p interpolation between the k-points): 8.6 min on 4 vCPUs (AMD EPYC)."]}}